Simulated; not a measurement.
{"formula": "Tl3BSe2S", "space_group": "P2_1/m", "property": "orbital make-up of the electronic states", "method": {"name": "r²SCAN+rVV10, with Löwdin's projections of the states", "program": "our DFT code", "known_error": "In our tests on 61 crystals, our DFT code and VASP agreed within 0.05 eV on a centre and 1 point on a share nine times in ten, but another choice of orbitals often changes a share by 10 to 60% of itself, and typically moves a centre by 0.1 eV, or by 0.3 for an early metal's d and 0.7 for a metal's p."}, "notes": ["Our DFT code projects the states on free atoms' orbitals, made orthogonal by Löwdin's method, and our own script averages over energy, so counts and shares are approximate.", "A shell's centre is the mean energy of the middle 80% of its filled states, over all its element's atoms, and its marks are the means around their 10% and 90% points. Its count includes its share of the bonds, so a formally empty shell has one too.", "Energies are from the valence-band top, and states are counted down to −17 eV. A shell may have gaps between its marks, so its centre is a mean and needn't be a level. Weight in a distant band can pull a mark far out, and the centre too.", "The shares of the highest filled and the lowest empty state are means over any states that are degenerate with them. Those within 0.3 eV can differ, since a flatter band nearby can outweigh that state.", "The rest of the states lies in shells that aren't named, such as most elements' outer s, or in no orbital, as between the atoms.", "These states are calculated without spin–orbit coupling, which would split Se 4p and Tl 6p.", "The remaining notes are on the crystal's structure and ground state.", "Without spin–orbit coupling, a narrow gap in r²SCAN+rVV10 of a compound of Sb, Te, Hg or Tl can be too wide as well as too narrow.", "With spin–orbit coupling a gap in r²SCAN+rVV10 is usually too narrow, so it needn't be nearer the real one than the gap without."], "caution": "The crystal's structure or ground state is in some doubt; see the notes after the results.", "structure": {"cell": {"a": 5.501, "b": 9.989, "c": 6.789, "beta": 97.19}, "sites": [["Tl", "2e", 0.1947, 0.25, 0.0266], ["Tl", "4f", 0.2657, 0.5548, 0.6668], ["B", "2e", 0.598, 0.25, 0.7334], ["Se", "4f", 0.2446, 0.5814, 0.1695], ["S", "2e", 0.3187, 0.25, 0.5657]], "relaxed_in": "r²SCAN+rVV10", "starting_structure": "a calculated one, made by putting other elements into a structure from the Materials Project or the Crystallography Open Database and relaxing it with the learned potential PET-OMat"}, "values": {"filled_shells": {"Tl 6s": {"electrons_per_atom": 1.8, "centre_eV": -4.77, "lower_mark_eV": -6.6, "upper_mark_eV": -1.3}, "Tl 6p": {"electrons_per_atom": 1.0, "centre_eV": null, "lower_mark_eV": null, "upper_mark_eV": -1.0}, "B 2p": {"electrons_per_atom": 2.3, "centre_eV": null, "lower_mark_eV": null, "upper_mark_eV": -2.5}, "Se 4p": {"electrons_per_atom": 4.4, "centre_eV": -2.49, "lower_mark_eV": -6.1, "upper_mark_eV": -0.7}, "S 3p": {"electrons_per_atom": 4.5, "centre_eV": -2.8, "lower_mark_eV": -6.1, "upper_mark_eV": -1.0}}, "shares_within_0.3_eV_of_the_valence_band_top_percent": {"Se 4p": 67, "Tl 6s": 20, "Tl 6p": 6, "S 3p": 5, "B 2p": 1, "the rest": 1}, "shares_within_0.3_eV_of_the_conduction_band_bottom_percent": {"Tl 6p": 70, "B 2p": 7, "S 3p": 5, "Se 4p": 4, "Tl 6s": 2, "the rest": 12}, "shares_of_the_highest_filled_state_percent": {"Se 4p": 68, "Tl 6s": 23, "S 3p": 6, "Tl 6p": 2, "the rest": 1}, "shares_of_the_lowest_empty_state_percent": {"Tl 6p": 77, "Se 4p": 3, "S 3p": 3, "B 2p": 2, "the rest": 14}}, "ground_state": {"method": "r²SCAN+rVV10", "program": "our DFT code", "energy_above_hull_meV_per_atom": 20, "magnetic_order": "none"}, "notes_on_the_results": {"notes": ["Part of Tl 6p lies far down, among the s bands, which pull its lower mark down to −12.8 eV, and can pull its centre too, which comes out at −4.11 eV, so neither is given as a value.", "Part of B 2p lies far down, among the s bands, which pull its lower mark down to −13.0 eV, and can pull its centre too, which comes out at −6.30 eV, so neither is given as a value.", "The remaining notes are on the crystal's structure and ground state.", "The crystal's relaxation moved far from the starting structure."]}, "run_times": {"this_property": ["Our DFT code, r²SCAN+rVV10 single point with density of states (14 atoms, 60 k-points, 540-point k-mesh for the density of states): 66 s on 16 vCPUs (Intel Xeon)."]}}